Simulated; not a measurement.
{"formula": "Mg6ZnAl2", "space_group": "P-62m", "property": "electric field gradients and quadrupole couplings", "method": {"name": "r²SCAN", "program": "dft", "known_error": "In our tests on 74 crystals, 83 quadrupole couplings of various elements lay typically 10% from the measured ones, and within 25% four times in five, though small ones can be far off."}, "notes": ["The gradients are for atoms at rest. Vzz is the tensor's principal value of largest size. A coupling is the size of eQVzz/h, for the isotope's tabulated quadrupole moment Q (Stone, IAEA, INDC(NDS)-0833, 2021). A site's number counts its element's sites in the structure's order."], "caution": "Some of these results are doubtful; see the notes after them.", "values": {"sites": {"Mg1": {"Vzz_1e21_V_per_m2": 0.16, "asymmetry": 0.94, "isotope": "25Mg", "quadrupole_coupling_size_MHz": 0.784, "highest_NQR_line_MHz": 0.209}, "Mg2": {"Vzz_1e21_V_per_m2": -0.25, "asymmetry": 0.49, "isotope": "25Mg", "quadrupole_coupling_size_MHz": 1.21, "highest_NQR_line_MHz": 0.348}, "Zn": {"Vzz_1e21_V_per_m2": 3.21, "asymmetry": 0.0, "isotope": "67Zn", "quadrupole_coupling_size_MHz": 9.46, "highest_NQR_line_MHz": 2.84}, "Al": {"Vzz_1e21_V_per_m2": 2.11, "asymmetry": 0.0, "Vzz_axis": "along c (towards a neighbouring Al)", "isotope": "27Al", "quadrupole_coupling_size_MHz": 7.49, "highest_NQR_line_MHz": 2.25}}}, "structure": {"cell": {"a": 8.016, "c": 3.216}, "sites": [["Mg", "3f", 0.3741, 0, 0], ["Mg", "3g", 0.7202, 0, 0.5], ["Zn", "1a", 0, 0, 0], ["Al", "2d", "1/3", "2/3", 0.5]], "relaxed_in": "r²SCAN", "starting_structure": "a calculated one from the Alexandria database"}, "ground_state": {"method": "r²SCAN", "program": "dft", "energy_above_hull_meV_per_atom": 23, "magnetic_order": "none"}, "notes_on_the_results": {"notes": ["By Löwdin's projections, Al's p orbital along the axis of Vzz holds 0.88 electrons, and the two across it 1.25 each on average. These counts move charge from anions to cations, so they compare only between sites with like neighbours, and to about 0.03 electron. In our tests such counts followed large changes of a gradient, but not always those of about 10%.", "At Mg1, Mg2 and Zn, a coarser mesh of k-points may change the gradient by up to a quarter, or by 0.04 × 10²¹ V/m² where it is small.", "Where the asymmetry is near 1, Vzz's sign and axis say little."]}, "run_times": {"this_property": ["r²SCAN single point with electric field gradients (9 atoms, 2,500 k-points): 15 s on 16 vCPUs (AMD EPYC).", "r²SCAN single point with electric field gradients (9 atoms, 1,280 k-points): 26 s on 4 vCPUs (AMD EPYC).", "r²SCAN single point (9 atoms, 735 k-points): 27 s on 4 vCPUs (AMD EPYC).", "Together these used 7.5 vCPU-minutes."]}}